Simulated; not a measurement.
{"title": "PH₂* + H* → PH* + H₂(g), at two bonded surface atoms (Ge–PH₂ and Ge–H) on otherwise H-covered Si(110)", "sort": "elimination from an adsorbed fragment", "process": "epitaxy on Si from the vapour, or its doping, pretreatment or contamination", "equation": "PH₂* + H* → PH* + H₂(g)", "surface": "H-covered Si(110): unreconstructed. Each dangling bond bears H, except at the reacting site. The site is two bonded surface atoms (Ge and Ge), of which the first bears PH₂ and the second H. In the equation, * marks a group on the surface.", "series": [{"series": "elimination from an adsorbed fragment, as the reaction changes (crystal: Si; face: (110); cover of the other sites: H; site: two bonded surface atoms; site's atoms: Ge and Ge)", "what_changes": "the reaction", "here": "PH₂* + H* → PH* + H₂(g), at two bonded surface atoms (Ge–PH₂ and Ge–H)"}, {"series": "elimination from an adsorbed fragment, as the face changes (reaction: PH₂* + H* → PH* + H₂(g); crystal: Si; cover of the other sites: H; site's atoms: Ge and Ge)", "what_changes": "the face", "here": "(110), at two bonded surface atoms (Ge–PH₂ and Ge–H)"}, {"series": "elimination from an adsorbed fragment, as the site's atoms change (reaction: PH₂* + H* → PH* + H₂(g); crystal: Si; face: (110); cover of the other sites: H; site: two bonded surface atoms)", "what_changes": "the site's atoms", "here": "at two bonded surface atoms (Ge–PH₂ and Ge–H)"}], "method": {"slab": "The slab has 5 atomic layers, and was built at the bulk's r²SCAN+rVV10 lattice constants. Its lowest layer is held, as is the underside's ending of H. The top's reconstruction and cover were chosen, and weren't tested against others. For this record DFT relaxed all but the 24 held atoms of the slab's 86 (Ge₂Si₅₈PH₂₅), in a periodic cell of 11.53 by 10.87 Å at 90° (1.25 nm²) that is 25 Å high. Any DFT that went into making the slab beforehand, as for its lattice constants, was done in our DFT code, another plane-wave PAW code.", "dft": "Plane-wave PAW DFT in VASP 6.6.1, with a cutoff of 500 eV, a 2×2 mesh of k-points shifted from Γ by 0.5 and 0.5 of a step, Gaussian smearing of 0.02 eV and a dipole correction. Each gas is one molecule in a box, at the same cutoff. The PAW datasets are VASP's Ge_d, H_GW, P_h and Si, whose projectors are applied in real space on slabs. Structures were converged on r²SCAN+rVV10's own forces, to 0.03 eV/Å unless a doubt says otherwise, by our optimiser, in which a learned potential only chooses the next point. Each energy is then a single point from a fresh start, with its total moment held at a whole number. Where a closed shell on a slab had orbitals that polarise easily, or a narrow gap, a start with opposed moments was tried too, and a triplet if that won, if the gap was narrow or, in r²SCAN+rVV10, if one atom had filled and empty levels close together. A molecule with a small gap was tried at other total moments. Other methods began from r²SCAN+rVV10's moments, and on a slab kept an open shell's total. The lowest state is given, and that search can miss a lower one. The values in HSE06-D3(BJ), rev-vdW-DF2 and RPBE are such single points on r²SCAN+rVV10's structures, and not those methods' own minima or saddles. RPBE has no dispersion term, so can put a state that dispersion binds, as it does a large adsorbed molecule, far too high. Short launches in RPBE start each run, seed its spins, and print the charges of r²SCAN+rVV10's orbitals, which they then hold still. Their energies and forces, of which VASP can warn, aren't used.", "search": "Paths were searched with the potential PET-MAD (PET-MAD-S 1.6, learned from r²SCAN without spin), with D3(BJ) added. From 4 choices of reacting atoms it relaxed 96 poses with the bonds half made, tried to climb from 5 of them to saddles, and drove the bonds from 10 other starts, and found 10 paths, repeats included. The choices were of these sorts: the group's H leaves with the other site's H; the group's H leaves with the other site's H, and its P atom bonds to that site. 3 of the lowest paths were then tried in DFT. The record gives one that runs downhill from the gas if there is one, and otherwise the lowest, preferring those without side reactions. Each saddle has a negative curvature in DFT, and was followed down on both sides. A lower path, or another reaction altogether, may exist.", "zero_point_terms": "They are harmonic, from the vibrations of 9 atoms at and around the reacting bonds, with all the others held. Each is for r²SCAN+rVV10's own states, and needn't suit a method whose value is between others. DFT's are from central differences of 0.03 Å, which soften the turning of an X–H, so that a free H₂'s or HF's reads up to about 200i cm⁻¹. "}, "known_errors": ["This sort of step hasn't been checked against measurements. Where 17 of our saddles' energies from the gas were set against experiments, mostly for small molecules on silicon and metals, r²SCAN+rVV10 was off by 0.38 eV on average (70% of their mean size), and too low in 16. On the same structures the error was 0.30 eV (55%) in rev-vdW-DF2, 0.28 eV (51%) in RPBE. These checks, and any counts of repeated searches, are from calculations in our DFT code, another code. On our DFT code's structures for 81 cases, VASP's barriers and energies differed from that code's by a mean 0.016 eV in r²SCAN+rVV10 (1.4% of their mean size), by 0.009 eV or less in HSE06-D3(BJ) and RPBE (under 1%), and by 0.031 eV in rev-vdW-DF2 (3%). In the 38 quickest of 64 cases that were repeated whole, r²SCAN+rVV10's values differed by a median 0.013 eV (1%). But three of those searches ended with another path or site, and had values up to fourfold, or 1.5 eV, apart.", "In 94 random steps of this kind, a second search with two to four times the tries found a path more than 0.1 eV lower, or one with no barrier, in 6, where barriers averaged 1.0 eV. Six slower ones hadn't ended, and neither search can find a mechanism that wasn't among its routes.", "In our DFT code, a finer k-mesh moved barriers and reaction energies by under 0.01 eV on average (under 1%), and by 0.17 eV at most.", "Energies are electronic ones, extrapolated to no smearing, with no zero-point, thermal or entropy terms and no spin–orbit coupling. They hold for this slab and coverage, and the slab's size wasn't varied for this case."], "doubts": ["Some of these results are doubtful; see the notes after them."], "reacting_bonds": {"site_and_mechanism": "the group's H leaves with the other site's H", "bonds_to_form": ["H85–H83"], "bonds_to_break": ["P84–H85", "Ge2–H83"]}, "outcome": "One saddle was found on the path.", "values": [{"quantity": "barrier", "definition": "The energy of the saddle less that of the surface before the step.", "eV": {"r²SCAN+rVV10": 2.08, "HSE06-D3(BJ)": 2.16, "rev-vdW-DF2": 1.85, "RPBE": 1.89}, "agreement": "The slab's 3 methods with dispersion span 0.31 eV, or 15% of r²SCAN+rVV10's value.", "zero_point_term_to_add_eV": {"r²SCAN+rVV10": -0.12}}, {"quantity": "reverse barrier", "definition": "The energy of the saddle less that of the path's end.", "eV": {"r²SCAN+rVV10": 0.06, "HSE06-D3(BJ)": 0.06, "rev-vdW-DF2": -0.06, "RPBE": 0.06}, "agreement": "The slab's 3 methods with dispersion disagree on the sign, and span 0.12 eV.", "zero_point_term_to_add_eV": {"r²SCAN+rVV10": 0.04}}, {"quantity": "largest rise", "definition": "Each method's own largest rise from one state to a later one, between the reactants and the products, among the states that it calculated. In r²SCAN+rVV10 it's from the surface before the step to the saddle.", "eV": {"r²SCAN+rVV10": 2.08, "HSE06-D3(BJ)": 2.16, "rev-vdW-DF2": 1.99, "RPBE": 1.89}, "agreement": "The slab's 3 methods with dispersion span 0.17 eV, or 8% of r²SCAN+rVV10's value.", "zero_point_term_to_add_eV": {"r²SCAN+rVV10": -0.12}}, {"quantity": "reaction energy", "definition": "The energy of the products apart less that of the surface before the step. It's negative where the step releases energy. The surface after was relaxed from this path's end, and may not be in its lowest form.", "eV": {"r²SCAN+rVV10": 2.06, "HSE06-D3(BJ)": 2.16, "rev-vdW-DF2": 1.99, "RPBE": 1.82}, "agreement": "The slab's 3 methods with dispersion agree on the sign, and span 0.17 eV, or 8% of r²SCAN+rVV10's value. RPBE, without dispersion, has the same sign as r²SCAN+rVV10.", "zero_point_term_to_add_eV": {"r²SCAN+rVV10": -0.19}}, {"quantity": "reaction energy to the lowest product found", "definition": "The same equation's energy, to the lowest product of a separate search over sites and conformers, which a learned potential proposed and DFT relaxed. No path to that product was calculated. This case's series take this value. Its route or site, before it relaxed: the group's H leaves with the other site's H, and its P atom bonds to that site. In it Ge2 is bonded to P84, Si4, Si14 and Ge5; P84 is bonded to H86, Ge2 and Ge5.", "eV": {"r²SCAN+rVV10": 1.53, "HSE06-D3(BJ)": 1.64, "rev-vdW-DF2": 1.4, "RPBE": 1.28}, "agreement": "The slab's 3 methods with dispersion agree on the sign, and span 0.24 eV, or 16% of r²SCAN+rVV10's value. RPBE, without dispersion, has the same sign as r²SCAN+rVV10."}, {"quantity": "reaction energy before anything leaves", "definition": "The energy of the path's end less that of the surface before the step.", "eV": {"r²SCAN+rVV10": 2.02, "HSE06-D3(BJ)": 2.1, "rev-vdW-DF2": 1.91, "RPBE": 1.83}, "agreement": "The slab's 3 methods with dispersion agree on the sign, and span 0.19 eV, or 9% of r²SCAN+rVV10's value. RPBE, without dispersion, has the same sign as r²SCAN+rVV10.", "zero_point_term_to_add_eV": {"r²SCAN+rVV10": -0.16}}, {"quantity": "desorption energy of what leaves", "definition": "The energy of the products apart less that of the path's end. It includes the surface's relaxation afterwards, and no barrier to it was searched for.", "eV": {"r²SCAN+rVV10": 0.04, "HSE06-D3(BJ)": 0.06, "rev-vdW-DF2": 0.08, "RPBE": -0.01}, "agreement": "The slab's 3 methods with dispersion agree on the sign, and span 0.04 eV.", "zero_point_term_to_add_eV": {"r²SCAN+rVV10": -0.03}}], "rate_constants": {"about": "log₁₀ of rates in s⁻¹ over one saddle at one site, by harmonic transition-state theory. Each takes its method's energies, and r²SCAN+rVV10's quantum vibrations of the atoms that the zero-point terms cover, with those under 50 cm⁻¹ raised to that. The spread is that of the methods with dispersion. It isn't the whole error, since tunnelling, other paths, anharmonic motion and the other atoms' entropy are left out. None is given where a barrier is too low for the theory, or from a molecule that the method binds by under 3kT. They haven't been checked against measurements, and aren't rates of growth or etching.", "tables": [{"of": "From the surface before the step over the saddle.", "rates": [{"celsius": 400, "log10_per_second": {"r²SCAN+rVV10": -1.1, "HSE06-D3(BJ)": -1.7, "rev-vdW-DF2": 0.6, "RPBE": 0.3}, "spread_in_decades": 2.3}, {"celsius": 600, "log10_per_second": {"r²SCAN+rVV10": 2.5, "HSE06-D3(BJ)": 2.0, "rev-vdW-DF2": 3.8, "RPBE": 3.5}, "spread_in_decades": 1.8}, {"celsius": 800, "log10_per_second": {"r²SCAN+rVV10": 4.7, "HSE06-D3(BJ)": 4.3, "rev-vdW-DF2": 5.7, "RPBE": 5.5}, "spread_in_decades": 1.4}, {"celsius": 1000, "log10_per_second": {"r²SCAN+rVV10": 6.2, "HSE06-D3(BJ)": 5.9, "rev-vdW-DF2": 7.1, "RPBE": 6.9}, "spread_in_decades": 1.2}]}]}, "notes": ["In rev-vdW-DF2 the atoms' moments differ much from r²SCAN+rVV10's in the saddle.", "HSE06-D3(BJ)'s exact exchange is on VASP's coarser grid (PRECFOCK = Fast). "], "states": {"about": "All of these are r²SCAN+rVV10's, unless a key names another method. An atom's number is its place in the cell, and a bonded neighbour is any atom within about 1.3 times the sum of the covalent radii, which at a saddle can be a mere contact. Energies count from the surface before the step, with any arriving gas far away. An imaginary wavenumber is from DFT's curvature along a direction that the optimiser's model gave, so its size is roughly a lower limit. Stiff vibrations are the harmonic ones above 1300 cm⁻¹, of the atoms around the reacting bonds alone. An atom's moment is that within its Voronoi cell. A slab's gap and edges are those of the whole thin slab at its k-points, surface states and underside included, so they aren't the material's own. Those points omit Γ, so they can overstate even the slab's gap, and serve only to compare states. Where a molecule has no bound empty level, its LUMO is a state of its box. The dipole is the whole cell's, and is positive where its positive end is on top. Bader's charges are left out where their basins were doubtful, and on a slab with covalent bonds between like atoms, where their signs can mislead. Hirshfeld's are on another scale, and are usually several times smaller. ", "in_order": [{"state": "the surface before the step", "is": "a minimum", "energy_eV": 0.0, "lengths_Å": {"H85–H83": 3.62, "P84–H85": 1.42, "Ge2–H83": 1.54}, "stiff_vibrations_per_cm": [2053, 2143, 2351, 2370], "bonded_neighbours_Å": {"Ge2": "H83 1.54, Si4 2.37, Si14 2.37, Ge5 2.41", "H83": "Ge2 1.54", "P84": "H85 1.42, H86 1.42, Ge5 2.35", "H85": "P84 1.42"}, "hirshfeld_charges_e": {"Ge2": 0.04, "H83": -0.06, "P84": 0.02, "H85": -0.02}, "gap_eV": {"r²SCAN+rVV10": 2.04, "HSE06-D3(BJ)": 2.47}, "band_edges_from_the_vacuum_eV": {"r²SCAN+rVV10": {"highest_filled": -5.29, "lowest_empty": -3.25}, "HSE06-D3(BJ)": {"highest_filled": -5.53, "lowest_empty": -3.05}}, "dipole_e_Å": -0.01}, {"state": "the path's start", "is": "a minimum", "energy_eV": 0.0, "lengths_Å": {"H85–H83": 3.14, "P84–H85": 1.42, "Ge2–H83": 1.54}}, {"state": "the saddle", "is": "a saddle", "energy_eV": 2.08, "lengths_Å": {"H85–H83": 0.78, "P84–H85": 2.35, "Ge2–H83": 2.38}, "angles_deg": {"P84–H85–H83": 141, "Ge2–H83–H85": 118}, "imaginary_wavenumber_per_cm": 278, "stiff_vibrations_per_cm": [2148, 2338, 3532], "bonded_neighbours_Å": {"Ge2": "Si4 2.37, Si14 2.38, Ge5 2.44", "H83": "H85 0.78", "P84": "H86 1.43, Ge5 2.29", "H85": "H83 0.78"}, "hirshfeld_charges_e": {"Ge2": 0.06, "H83": -0.03, "P84": 0.01, "H85": -0.03}, "moments_muB": {"cell": 0.0, "P84": -0.47, "Ge2": 0.35}, "gap_eV": {"r²SCAN+rVV10": 1.14, "HSE06-D3(BJ)": 1.51}, "dipole_e_Å": -0.1}, {"state": "the path's end", "is": "a minimum", "energy_eV": 2.02, "lengths_Å": {"H85–H83": 0.75, "P84–H85": 3.0, "Ge2–H83": 3.38}, "stiff_vibrations_per_cm": [2150, 2342, 4308], "bonded_neighbours_Å": {"Ge2": "Si4 2.37, Si14 2.38, Ge5 2.43", "H83": "H85 0.75", "P84": "H86 1.43, Ge5 2.31", "H85": "H83 0.75"}, "hirshfeld_charges_e": {"Ge2": 0.03, "H83": -0.01, "P84": 0.03, "H85": -0.02}, "moments_muB": {"cell": 0.0, "P84": -0.67, "Ge2": 0.53}, "gap_eV": {"r²SCAN+rVV10": 1.04, "HSE06-D3(BJ)": 1.43}, "dipole_e_Å": -0.08}, {"state": "the surface after the step", "is": "a minimum", "stiff_vibrations_per_cm": [2151, 2343], "bonded_neighbours_Å": {"Ge2": "Si4 2.37, Si14 2.38, Ge5 2.43", "P84": "H86 1.43, Ge5 2.31"}, "hirshfeld_charges_e": {"Ge2": 0.01, "P84": 0.02}, "moments_muB": {"cell": 0.0, "P84": -0.73, "Ge2": 0.57}, "gap_eV": {"r²SCAN+rVV10": 1.03, "HSE06-D3(BJ)": 1.42}, "band_edges_from_the_vacuum_eV": {"r²SCAN+rVV10": {"highest_filled": -5.13, "lowest_empty": -4.1}, "HSE06-D3(BJ)": {"highest_filled": -5.29, "lowest_empty": -3.87}}, "dipole_e_Å": -0.08}, {"state": "the leaving gas", "is": "a molecule of H₂", "lengths_Å": {"H85–H83": 0.74}, "stiff_vibrations_per_cm": [4376], "bonded_neighbours_Å": {"H83": "H85 0.74", "H85": "H83 0.74"}, "hirshfeld_charges_e": {"H83": 0.0, "H85": 0.0}, "homo_lumo_gap_eV": {"r²SCAN+rVV10": 10.86, "HSE06-D3(BJ)": 11.46}}]}, "structures": {"about": "Positions in Å of the reacting groups and the atoms that hold them, with the vacuum along +z. The slab is periodic in its plane, so two bonded atoms may be printed a cell apart. The minima and saddles are r²SCAN+rVV10's.", "the path's start": "Ge2 3.82 1.34 14.89; Si4 1.89 2.73 14.88; Ge5 5.81 2.70 14.93; Si14 3.84 -0.03 12.94; H83 3.82 0.44 16.15; P84 5.79 3.86 16.97; H85 5.41 2.68 17.68; H86 7.18 3.64 17.22", "the saddle": "Ge2 3.86 1.37 14.86; Si4 1.91 2.73 14.88; Ge5 5.86 2.76 14.97; Si14 3.84 -0.03 12.94; H83 4.18 1.45 17.23; P84 5.77 3.98 16.90; H85 4.53 2.08 17.53; H86 6.97 3.38 17.39", "the path's end": "Ge2 3.83 1.35 14.90; Si4 1.90 2.73 14.89; Ge5 5.83 2.73 14.99; Si14 3.85 -0.01 12.95; H83 4.63 0.93 18.16; P84 5.87 4.08 16.86; H85 4.87 1.63 18.27; H86 7.18 3.64 17.22"}, "notes_on_the_results": {"doubts": ["On this path the group's P atom doesn't bond to the site that has lost its H. So the path's reaction energy, and any reverse barrier, are those of a form that lies well above the lowest product."]}, "run_times": ["relaxations with the learned potential PET-MAD and D3(BJ) (86 atoms): 46 s on 8 vCPUs (AMD EPYC).", "search for the step's paths with the learned potential PET-MAD and D3(BJ) (86 atoms): 3,744 s on 16 vCPUs (AMD EPYC).", "r²SCAN+rVV10 relaxation in VASP, with the learned potential PET-MAD choosing the steps, 4 runs (84 to 86 atoms): 335 to 601 s each on 32 vCPUs (AMD EPYC).", "r²SCAN+rVV10 single point in VASP, after a rough start in RPBE, 11 runs (84 to 86 atoms): 222 to 2,414 s each on 32 vCPUs (AMD EPYC, Intel Xeon).", "r²SCAN+rVV10 search for saddles and their ends in VASP, with the learned potential PET-MAD choosing the steps, 2 runs (86 atoms): 12,883 to 25,438 s each on 32 vCPUs (AMD EPYC, Intel Xeon).", "r²SCAN+rVV10 relaxation of a molecule in VASP, with the learned potential PET-MAD choosing the steps (2 atoms): 68 s on 8 vCPUs (AMD EPYC).", "r²SCAN+rVV10 single point of a molecule in VASP, after a rough start in RPBE (2 atoms): 108 s on 8 vCPUs (AMD EPYC).", "rev-vdW-DF2 single point of a molecule in VASP, after a rough start in RPBE (2 atoms): 37 s on 8 vCPUs (AMD EPYC).", "RPBE single point of a molecule in VASP, after a rough start in RPBE (2 atoms): 18 s on 8 vCPUs (AMD EPYC).", "HSE06-D3(BJ) single point of a molecule in VASP, after a rough start in RPBE (2 atoms): 26 s on 8 vCPUs (AMD EPYC).", "rev-vdW-DF2 single point in VASP, after a rough start in RPBE, 2 runs (84 to 86 atoms): 180 to 271 s each on 16 vCPUs (AMD EPYC, Intel Xeon).", "RPBE single point in VASP, after a rough start in RPBE, 2 runs (84 to 86 atoms): 186 to 197 s each on 16 vCPUs (AMD EPYC, Intel Xeon).", "HSE06-D3(BJ) single point in VASP, after a rough start in RPBE, 5 runs (84 to 86 atoms): 623 to 4,591 s each on 32 vCPUs (AMD EPYC, Intel Xeon).", "rev-vdW-DF2 single point in VASP, after a rough start in RPBE, 3 runs (84 to 86 atoms): 344 to 1,320 s each on 32 vCPUs (AMD EPYC, Intel Xeon).", "RPBE single point in VASP, after a rough start in RPBE, 3 runs (84 to 86 atoms): 221 to 341 s each on 32 vCPUs (AMD EPYC, Intel Xeon).", "r²SCAN+rVV10 force constants by finite differences in VASP, 4 runs (84 to 86 atoms): 4,840 to 9,914 s each on 32 vCPUs (AMD EPYC, Intel Xeon).", "r²SCAN+rVV10 force constants by finite differences in VASP (2 atoms): 304 s on 8 vCPUs (AMD EPYC).", "search for the lowest product with the learned potential PET-MAD and D3(BJ) (86 atoms): 202 s on 16 vCPUs (AMD EPYC)."]}